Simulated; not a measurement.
{"formula": "CuMgVO4", "space_group": "Cmcm", "property": "point defect", "of": {"defect": "F on O's site", "site": ["O", "8g", 0.2479, 0.0231, 0.25]}, "method": {"name": "HSE06 supercell at one k-point, with the atoms held where r²SCAN left them after a search in PBEsol, and corrected for its size", "program": "VASP 6.6.1, with our DFT code for the band gap and the permittivities, and pydefect 0.10.1 for the correction"}, "notes": ["Charges from +1 to −1 were calculated, in a supercell of 84 atoms whose images lie 9.6 Å apart. There, at one mean-value k-point, away from Γ, VASP relaxed twelve defect structures with PBEsol, and then, with r²SCAN, the best at each charge that the defect held. A relaxation stops, often at its first step in the second functional, once it is predicted to gain under 4 meV more in the first or 8 meV in the second, and that gain is counted. One that runs out of steps may have up to 50 meV left. The size correction (after Kumagai and Oba) uses a static permittivity of 9.6 to 16.5 by axis. Of two sites it is on the one that is lowest at a charge of +1, by 0.27 eV in PBEsol. Its other charges were started only there, and on another site its levels may differ.", "Only the nearest neighbours are listed, so longer bonds may be left out.", "In such a compound of V, HSE06's gap may be too wide as well as too narrow, and the levels' depths err with it.", "The remaining notes are on the crystal's structure and ground state.", "r²SCAN binds monovalent Cu in oxides too weakly against divalent Cu and the metal, by about 0.1 eV for each Cu atom in our test against measurement. So it makes Cu₂O unstable against CuO and Cu, though the real one is stable.", "r²SCAN puts Cu's and Ag's filled d levels too high, so such a compound's gap is typically 0.8 to 1.5 eV too narrow, and can close."], "caution": "Some of these results are doubtful; see the notes after them.", "values": {"host_band_gap_eV": 2.64, "stable_charges": [1, 0], "further_charges_may_be_stable": true, "transition_levels": [{"charges": "+1/0", "above_valence_band_eV": 0.88, "below_conduction_band_eV": 1.76}]}, "structure": {"cell": {"a": 5.7, "b": 8.624, "c": 6.246}, "sites": [["Cu", "4c", 0, 0.3362, 0.25], ["Mg", "4a", 0, 0, 0], ["V", "4c", 0, 0.6436, 0.25], ["O", "8f", 0, 0.2412, 0.5299], ["O", "8g", 0.2479, 0.0231, 0.25]], "relaxed_in": "r²SCAN", "starting_structure": "a calculated one from the Materials Project"}, "ground_state": {"method": "r²SCAN", "program": "our DFT code", "energy_above_hull_meV_per_atom": 19, "magnetic_order": "none"}, "notes_on_the_results": {"notes": ["VASP then ran HSE06 on two of the defect's structures and on the perfect cell, with the atoms held. Those are the states that were stable in r²SCAN or might become so, and the hybrid hasn't tested any other charge. The valence-band top is the perfect cell's highest level, moved by r²SCAN's step from its k-point to the true top, and the gap of 2.6 eV is HSE06's by our DFT code.", "As the Fermi level rises through the gap, the defect's charge goes from +1 to 0. (+1/0) lies 0.88 eV above the valence-band top and 1.76 eV below the conduction-band bottom. No negative state was found to be stable in the gap.", "Counting from the valence-band top, the study from r²SCAN's energies, in the same gap, has (+1/0) at 1.44 eV.", "At a charge of +1, it has 1 V at 1.91 Å and 2 Mg at 2.17 Å, where O had 1 V at 1.77 Å, 2 Mg at 2.12 Å and 1 Cu at 2.16 Å (of which 1 Cu is now 2.71 Å away). At a charge of 0, with one unpaired electron and 85% of the atoms' spin on one V, it has 1 V at 1.99 Å and 2 Mg at 2.13 Å, where O had 1 V at 1.77 Å, 2 Mg at 2.12 Å and 1 Cu at 2.16 Å (of which 1 Cu is now 2.64 Å away).", "At a charge of −1 the extra electrons spread widely from each of the search's usual starting structures that settled in PBEsol, whose conduction band lies too low. A DX centre isn't ruled out."], "on_the_method": {"known_error": "Twenty donors' levels were 0.13 eV from measured ones on average, but the eight deeper than 0.1 eV were 0.3 off and the worst 1.2."}}, "run_times": {"this_property": ["Our DFT code, r²SCAN single point (14 atoms, 60 k-points): 9 s on 4 vCPUs (AMD EPYC).", "Our DFT code, HSE06 single point with band energies (14 atoms, 180 k-points, bands at 3 k-points): 1.7 min on 16 vCPUs (AMD EPYC).", "Our DFT code, r²SCAN single point with band energies (14 atoms, 180 k-points, bands at 4 k-points): 14 s on 4 vCPUs (AMD EPYC).", "Our DFT code, r²SCAN DFPT Γ-point phonons, permittivity and Born charges with their ground state (14 atoms, 128 k-points, further k-points of its own for the field's response): 36 s on 16 vCPUs (AMD EPYC).", "pydefect, finite-size charge corrections, 12 runs: 2 to 3 s each on 4 vCPUs (AMD EPYC), summing to 26 s.", "Its runs, timed or not, include those on the perfect crystal, and the semilocal search for the defect's structures."]}}